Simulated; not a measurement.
{"film": "IrAl", "face": "IrAl(110)", "precursor": "Ir(EtCp)(cod)", "co_reactants": ["Al(N(CH3)2)3", "H2"], "abbreviations": {"EtCpH": "1-ethylcyclopentadiene, C7H10", "EtCp": "ethylcyclopentadienyl, C7H9", "cod": "1,5-cyclooctadiene, C8H12"}, "about": "A calculated cycle of thermal atomic layer deposition (ALD), in growth on one face of the film itself, so it says nothing of nucleation on another material. Its values are calculated, and use a measurement only where they say so. The precursor and the process may never have been tried, and volatility wasn't calculated. * marks an adsorbed species, (g) a gas and (s) a solid. Formulas show which atoms are joined, and no multiple bonds.", "caveat": "In rev-vdW-DF2's tests of this slab with Cl, CO and an adatom, a finer k-mesh than the energies' moved an energy of adsorption by up to 0.04 eV (2.2%), a wider cell (where the site was the same) by 0.02 eV (1.0%), and more held layers by 0.08 eV (4.1%), where the percentages are of those energies' mean size.", "series": ["Thermal ALD on IrAl(110) with Al(N(CH3)2)3 and then H2, in which the metal's precursor changes", "Thermal ALD on IrAl(110) from Ir(EtCp)(cod), in which the co-reactant changes", "Thermal ALD from Ir(EtCp)(cod) and Al(N(CH3)2)3 and then H2, in which the film or its face changes"], "conditions": "Ir(EtCp)(cod) at 10 Pa for 2 s, then Al(N(CH3)2)3 at 100 Pa for 10 s, then H2 at 100 Pa for 10 s, each followed by 5 s in vacuum. Single Al(N(CH3)2)3 units are in equilibrium with larger molecules, which are taken to land as such units with no barrier.", "method": {"slab": "The slab was cut from the crystal at rev-vdW-DF2's lattice (a = 3.006 Å), and is 6.5 Å thick, with its lowest 50% of atoms held and Al and Ir outermost. In rev-vdW-DF2 it had the lowest surface energy, by only 1 to 3%, of 8 endings of 5 low-index faces that aren't polar, each in its smallest cell, at chemical potentials midway between those of the film's equilibria with its two neighbouring solids.", "dft": "Plane-wave PAW DFT in our DFT code. Each adsorbed fragment and each step was calculated alone on a slab about 11 to 14 Å wide. Learned potentials proposed poses and paths, and rev-vdW-DF2 gave the structures and the adsorbates' harmonic vibrations. r²SCAN+rVV10, optB88-vdW and RPBE are single points on those. optB88-vdW is close kin to rev-vdW-DF2, so their agreement shows little. RPBE has no dispersion, and can leave a molecule unbound on those structures, which acts as a false barrier to its landing, so its kinetics means little for bulky precursors.", "network": "The steps were listed by rule: the loss of each ligand, the scissions of small fragments, chosen transfers of H and of ligands, and the ways to volatile products. A step outside that list may be faster. A metal complex or silane that any of our cycles doses is taken only in the pose in which it lands, even where a step makes it on the face. Some have a form that is lower by 0.2 to about 2 eV, so such a step can be far too slow. A larger ligand breaks down only by the one or two routes that a rough search with the learned potential PET-MAD found easiest, and takes H in one order. That choice matters: for one Ru precursor, adding other cycles' carbon fragments cut the growth 7 to 600 times, and the precursor's own deposition thousands of times. The co-reactant by itself runs on all this cycle's steps, which depend on the precursor's ligands, so its own deposit, and whether growth counts as self-limited, can differ greatly between cycles on one face.", "rates": "Harmonic transition-state theory, on the adsorbates' own modes less a saddle's lowest, with those under 50 cm⁻¹ raised to that, and ideal gases with their full entropy. There's no tunnelling, and equivalent paths count once. Diffusion and a molecule's landing in its adsorbed state are assumed to have no barrier. An atom joins or leaves a solid, with no barrier, as a bare adatom. On a flat face a lone one usually lies well above the solid, so the last ligand may leave more easily at a real step or island. A metal atom can also do so with one of the face's O, as at a kink, and in a further run with one halogen. Either can give etching, which may or may not be real. Where DFT's layers of a compound film's own elements, or of Al or Zn, gather into islands, atoms also pass straight between those and the solids, which can speed etching as well as growth, though a step's values are a lone adatom's. Other atoms first have to leave theirs.", "simulation": "Our own mean-field rate equations, with 15 sites a nm² and nothing fitted to measurements, ran from the clean face for up to 100 cycles. Residues can go on building up for thousands, so even a growth that isn't marked as still changing may later fall, or stop. By-products never return, one with a metal, Si or B but no C or H leaves no faster than its vapour pressure in that functional allows (where it isn't also a reactant, and the calculated solids and 100 Pa of O2 can make it up; RPBE's is often many powers of ten above the others', and can give false etching), and the face keeps its structure. In a cycle, residues stay on top and block the face, and a solid that their chemical potentials favour is only noted. The precursor was also run by itself, on the steps that all its cycles on this face share, and once more with its metal's carbides, nitrides, oxides and phosphides free to grow and one atomic layer of the film within reach. Any carbon of its own can also become graphite, with no barrier, in a third such run, and in no other. In those three its own O, and its N except on a nitride, are crowded as its other fragments are. No other solid has a surface of its own, so the model can miss the growth of an oxide that ends a real window. The cycles ended sooner only where they repeated exactly, or were very slow to integrate. Any others are marked as still changing if their deposit varied by over 5% plus 0.005 atoms a nm² in the last 30, unless they swing. A swing's mean can depend on the time steps. The metal and each calculated compound of the film's two elements can grow, with no barrier to nucleation or to mixing, though a bare metal atom reaches a compound only through its pure solid, and one atomic layer of the earlier film can react in each cycle, or in the whole of a reactant's run by itself. Many windows rest on that depth. Bare foreign adatoms that are under 1e-20 a site name no solid, unless the face also holds islands of them, or bare carbon chains.", "crowding": "A fragment's binding weakens as in DFT's layers of it, or of one with the same two or more atoms other than H, and steeply beyond the densest, which a small cell can make too sharp for a large ligand. Any other, and NH3, is raised by the layer's spreading pressure times its van der Waals footprint, and if it's volatile by at most its binding. Any attraction in DFT's layers is left out, unless single atoms gather into islands. A gas with a calculated vapour pressure counts as volatile above 1e-4 Pa, a sharp switch that can itself start or stop the growth. Only this cycle's own layers lend their curves, so another cycle on this face may crowd the same fragment differently. A molecule that may lie on top of the layer takes almost no room, so one that evaporates slowly can pile up past a layer. A metal complex's saddle is raised as its reactants are, and any other by the mean of its two sides. There are no hydrogen bonds between unlike species, so NH3 and H2O are hindered too much. In 5678 of our rev-vdW-DF2 calculations of a fragment or a saddle in a layer of another, made after this rule was chosen, the mean rise was 0.52 eV, and 0.80 eV by this rule, whose mean error was 0.50 eV (77% of the rises' mean size). 40% of those layers were of O, CO, Cl or F, and 75% on pure metals. A full layer can jam, since a step's products need their whole size in it, which can give a false lack of growth. Growth can be very sensitive to those sizes: making one residue 7% smaller cut one cycle's a hundredfold, and giving fragments that differ only in H their own sizes, in place of one, moved some onsets by over 200 K, in several functionals alike. The model also assumes that H crowds only H, that bare metal atoms crowd only each other, that a co-reactant's own O, N, halogen, Si, B, Al or Zn species crowd only each other (but for O beside a halide or oxide precursor), and that all the rest crowd each other. In DFT's layers those groups do crowd each other. The assumption stands in for a real layer's defects and for reactions on top of it, so the groups' amounts can add up to more than a real face holds. One further run has a single group. Where a layer was calculated in two cells, and its lone fragment binds more strongly in the wider one than in the narrower, that gain is left out, as is any smaller repulsion."}, "checks_against_measurements": ["This model missed our pass mark against published processes (70% of each outcome right, and temperatures within 50 K, better than guessing their median and 75% in order). So did an earlier version, whose cases guided its changes. It ran at its own doses, on flat faces, and is fitted to no case, but wasn't built blind to any. Growth counted, self-limited or not, at any temperature that the paper tried, unless one foreign solid stayed favoured. The figures are rev-vdW-DF2's. Its new cases are too few for a pass. Of 6 processes that grew the metal, it grew it in 3, but all of those are just old cases with one more dose. In 6 that grew an oxide or a nitride, it grew no metal, but nothing else either. For 7 precursors, its temperatures of decomposition were a mean 219 K from the published ones (42% of the absolute temperature; +162 K with its sign), or 120 K (23%; +40 K) if their carbon can become graphite, against 85 K for guessing their median. Many of the published ones are only upper bounds, and one is disputed. On the old cases, which are no test of the changes, it grew the metal in 19 of the 24 that did (RPBE in 4, and rev-vdW-DF2 in 2 if every adsorbate crowds every other), and wrongly in 3 of the 11 that didn't. It was off by 78 K (16%; +58 K) in 18 lowest reported temperatures of growth, against 47 K for guessing, and by 267 K (50%; +255 K) in 8 of decomposition, or 126 K (24%; +37 K) with graphite, against 86 K. Temperatures outside 50 to 650 °C count as those ends, and without graphite 9 of the 15 precursors didn't decompose below 650 °C. Most of the processes that grew the metal burn the ligands of Ru, Rh or Ir, and none confirms the model's growth from a chloride, or of a silicide or an aluminide.", "Against the tabulated enthalpies of 26 whole reactions of 12 precursors (halides, carbonyls and RuO₄), for each molecule of precursor, the mean absolute error was 1.57 eV (47% of the mean size) in rev-vdW-DF2, 1.59 (47%) in r²SCAN+rVV10, 1.94 (57%) in optB88-vdW and 1.76 (52%) in RPBE. Every one was too far uphill in every method, so the methods' spread doesn't show this error. VASP repeated three of them in all but RPBE, and was a further 0.05 to 0.36 eV uphill (2% to 13% of the error). In rev-vdW-DF2, 93 differences between them of over 0.3 eV (5.1 on average) were 15% off, and 95% had the right sign. So rev-vdW-DF2 missed our pass mark (0.5 eV and 15%). For 3 that burn two precursors' ligands, the mean absolute error was 5.53 eV (8.9% of the mean size) in rev-vdW-DF2, 4.46 (7.1%) in r²SCAN+rVV10, 5.67 (9.1%) in optB88-vdW and 4.88 (7.8%) in RPBE. So rev-vdW-DF2 missed our pass mark (the same).", "Against 15 barriers of small molecules on Ru, Rh, Ir and NiAl, derived from measurements (three are those of functionals that match molecular beams, one of them RPBE), the mean absolute error was 0.41 eV (46% of the mean size) in rev-vdW-DF2, 0.50 (55%) in r²SCAN+rVV10, 0.35 (39%) in optB88-vdW and 0.16 (18%) in RPBE. On average rev-vdW-DF2 put the 7 from the gas 0.56 eV (77%) too low, the 5 splittings on the surface 0.29 eV (31%) too low and the 3 recombinations 0.28 eV (22%) too high. In rev-vdW-DF2, 29 differences between them of over 0.2 eV (0.87 on average) were 58% off, and 86% had the right sign. So rev-vdW-DF2 missed our pass mark (0.2 eV and 25%, with differences under 50% off and 85% right in sign). RPBE met it. Trends between faces are barely tested. No measured case had a halogen, a precursor or a large ligand, or was on Mo or a silicide.", "Against 9 binding energies of H, O and small molecules on Ru, Rh and Ir, derived from measurements, the mean absolute error was 0.33 eV (29% of the mean size) in rev-vdW-DF2, 0.49 (43%) in r²SCAN+rVV10, 0.33 (29%) in optB88-vdW and 0.29 (25%) in RPBE. In rev-vdW-DF2, all of them were too strong. RPBE's error is mostly that of NH₃ and two alkanes, which it binds too weakly or not at all. In rev-vdW-DF2, 7 differences between them of over 0.2 eV (0.61 on average) were 25% off, and 100% had the right sign. So rev-vdW-DF2 missed our pass mark (0.2 eV and 25%, with differences under 50% off and 85% right in sign). Trends between faces are barely tested. No measured case had a halogen, a precursor or a large ligand, or was on Mo or a compound."], "this_network": {"fragments": 121, "steps": {"with a saddle": 158, "with no saddle on their lowest proposed path": 1, "with an estimated top": 5}, "layers": 16}, "how_steps_are_given": "Each functional's list is the reaction energy and the barrier (electronic, in eV), and log10 of the rate constant per second at 200, 300 and 400 °C. All are for the bare face, and count from reactants that lie apart, so crowding changes them. A rate is the constant times each reactant's coverage, and a landing's is for one site at its dose's pressure. The bonds and the prefactor are rev-vdW-DF2's, and the prefactor goes with the electronic barrier at 300 °C. The lists of fastest steps rank only scissions, chosen transfers and desorption, and not additions or most other reverse steps, which may be faster.", "cycle": {"simulation": "rev-vdW-DF2's at 500 °C", "outcome": "growth, off the film's composition, with solid Al4C3 favoured; the deposit rises steeply with a longer dose of Al(N(CH3)2)3, to several layers", "its last cycle's balance for each Ir atom, to two figures, without traces but with side reactions, which an endless supply of gas can make huge": "Ir(EtCp)(cod)(g) + 29 Al(N(CH3)2)3(g) → 0.48 Ir2Al9(s) + 0.04 IrAl3(s) + 25 Al(s) + 2.6 HN(CH3)2(g) + 50 CH3NCH2(g) + 22 C2H4(g) + 0.69 C2H2(g) + 35 HCN(g) + 67 H2(g) + 5.4 CH4(g)", "route": "One closed route along that cycle's net flows, for one unit of Ir2Al9. Others run beside it, so its net reaction needn't be the balance. On balance this route takes up no H2.", "net": {"reaction": "2 Ir(EtCp)(cod)(g) + 9 Al(N(CH3)2)3(g) → Ir2Al9(s) + 27 CH3NCH2(g) + 15 C2H4(g) + 9/2 H2(g)", "electronic energy, and free energy at 200, 300 and 400 °C with each gas at 1 bar, in eV": {"rev-vdW-DF2": [37.94, 5.87, 0.05, -5.77], "r²SCAN+rVV10": [41.59, 9.52, 3.7, -2.12], "optB88-vdW": [38.53, 6.47, 0.64, -5.17], "RPBE": [26.9, -5.16, -10.99, -16.8]}, "agreement": "The functionals disagree on the sign at 300 °C, where they differ by up to 14.69 eV, or 382% of its mean size.", "by_other_methods": {"about": "Enthalpy at 298 K, partly from measurement. The gases and the solid's free atoms are in each method, in Gaussians, with rev-vdW-DF2's vibrations. The atoms condense by their elements' measured enthalpies of sublimation (CRC Handbook, 2000), and a compound forms from its elements in rev-vdW-DF2. It has no spin–orbit coupling, whose lowering of a heavy atom would put deposition further downhill. No rate or simulation uses it. Against the tabulated enthalpies of 12 reductions of gaseous halides and oxides by H₂, the mean absolute error was 0.46 eV (20% of the mean size) in ωB97M-V, 0.55 (23%) in ωB97M(2) and 0.35 (15%) in CCSD(T). So ωB97M-V missed our pass mark (0.5 eV and 15%). On the 26 reactions by which the slabs' methods were checked, the mean absolute error was 0.72 eV (21% of the mean size) in ωB97M-V, 0.85 (25%) in ωB97M(2) and 0.32 (9.4%) in CCSD(T). On the 3 that burn ligands, the mean absolute error was 1.68 eV (2.7% of the mean size) in ωB97M-V, 1.68 (2.7%) in ωB97M(2) and 0.32 (2.1%) in CCSD(T) (on the 1 that gave a value). No scored case had Rh or Ir.", "enthalpy_at_25_°C_eV": {"CCSD(T)": 36.3, "ωB97M-V": 37.53, "ωB97M(2)": 39.11}}}, "doses": [{"dose": "Ir(EtCp)(cod)", "sum": "2 Ir(EtCp)(cod)(g) + 9 Al* → Ir2Al9(s) + 2 CCCHCHCC* + 2 CCHCHCC* + 17 H2(g) + 4 C2*", "steps": [{"step": "Ir(EtCp)(cod)(g) → Ir(EtCp)(cod)*", "times": "2", "rev-vdW-DF2": [-0.97, 0.0, 3.6, 3.6, 3.5], "r²SCAN+rVV10": [-1.15, 0.0, 3.6, 3.6, 3.5], "optB88-vdW": [-1.14, 0.0, 3.6, 3.6, 3.5], "RPBE": [0.47, 0.47, -6.7, -5.7, -4.9]}, {"step": "Ir(EtCp)(cod)* → Ir(cyclo[CH2CH2CHCHCH2CHCHCH])(EtCp)* + H*", "times": "2", "rev-vdW-DF2": [-1.5, 0.48, 8.6, 9.3, 9.9], "r²SCAN+rVV10": [-1.84, 0.39, 9.5, 10.1, 10.6], "optB88-vdW": [-1.13, 0.6, 7.4, 8.4, 9.1], "RPBE": [0.05, 0.61, 7.3, 8.3, 9.0], "bonds_at_the_saddle": "C–H 1.64 Å", "log10_prefactor": 13.6}, {"step": "Ir(cyclo[CH2CH2CHCHCH2CHCHCH])(EtCp)* → Ir(EtCp)* + cyclo[CH2CH2CHCHCH2CHCHCH]*", "times": "2", "rev-vdW-DF2": [-0.29, 0.83, 3.6, 5.3, 6.5], "r²SCAN+rVV10": [-0.41, 0.85, 3.4, 5.1, 6.3], "optB88-vdW": [-0.37, 0.75, 4.5, 6.0, 7.1], "RPBE": [-0.82, 0.41, 8.0, 8.9, 9.6], "bonds_at_the_saddle": "Ir–C 2.55 Å", "log10_prefactor": 12.6}, {"step": "cyclo[CH2CH2CHCHCH2CHCHCH]* → cyclo[CCH2CH2CHCHCHCH2CH]* + H*", "times": "2", "rev-vdW-DF2": [-0.26, 0.43, 10.0, 10.5, 10.9], "r²SCAN+rVV10": [-0.32, 0.38, 10.5, 10.9, 11.2], "optB88-vdW": [-0.14, 0.59, 8.4, 9.2, 9.7], "RPBE": [-0.17, 0.54, 8.9, 9.6, 10.1], "bonds_at_the_saddle": "C–H 1.52 Å", "log10_prefactor": 14.3}, {"step": "cyclo[CCH2CH2CHCHCHCH2CH]* → cyclo[CCCH2CH2CHCHCHCH2]* + H*", "times": "2", "rev-vdW-DF2": [-0.64, 0.03, 13.0, 13.1, 13.1], "r²SCAN+rVV10": [-0.65, 0.01, 13.0, 13.1, 13.1], "optB88-vdW": [-0.65, 0.05, 13.0, 13.1, 13.1], "RPBE": [-0.62, 0.04, 13.0, 13.1, 13.1], "bonds_at_the_saddle": "C–H 1.42 Å", "log10_prefactor": 13.3}, {"step": "cyclo[CCCH2CH2CHCHCHCH2]* → cyclo[CCCH2CHCHCHCHCH2]* + H*", "times": "2", "rev-vdW-DF2": [-0.54, 0.82, 6.0, 7.3, 8.2], "r²SCAN+rVV10": [-0.68, 0.82, 6.0, 7.3, 8.2], "optB88-vdW": [-0.45, 0.78, 6.4, 7.6, 8.5], "RPBE": [-0.44, 0.81, 6.1, 7.4, 8.3], "bonds_at_the_saddle": "C–H 1.52 Å", "log10_prefactor": 14.5}, {"step": "Ir(EtCp)* → Ir(cyclo[C(CHCH3)CHCHCHCH])* + H*", "times": "2", "rev-vdW-DF2": [-0.14, 0.61, 7.7, 8.5, 9.1], "r²SCAN+rVV10": [-0.3, 0.63, 7.5, 8.3, 9.0], "optB88-vdW": [0.12, 0.65, 7.3, 8.2, 8.8], "RPBE": [0.34, 0.8, 5.6, 6.8, 7.7], "bonds_at_the_saddle": "C–H 1.67 Å", "log10_prefactor": 13.9}, {"step": "cyclo[CCCH2CHCHCHCHCH2]* → cyclo[CCCH2CHCHCHCHCH]* + H*", "times": "2", "rev-vdW-DF2": [0.22, 1.67, -2.7, 0.1, 2.2], "r²SCAN+rVV10": [0.28, 1.73, -3.4, -0.4, 1.7], "optB88-vdW": [0.18, 1.68, -2.9, 0.0, 2.1], "RPBE": [0.2, 1.72, -3.2, -0.3, 1.8], "bonds_at_the_saddle": "C–H 1.53 Å", "log10_prefactor": 14.8}, {"step": "Ir(cyclo[C(CHCH3)CHCHCHCH])* → Ir* + cyclo[C(CHCH3)CHCHCHCH]*", "times": "2", "rev-vdW-DF2": [0.77, 1.45, -1.6, 1.0, 2.9], "r²SCAN+rVV10": [0.91, 1.61, -3.3, -0.4, 1.7], "optB88-vdW": [0.64, 1.29, 0.1, 2.4, 4.1], "RPBE": [0.82, 1.75, -4.7, -1.5, 0.7], "bonds_at_the_saddle": "Ir–C 3.49 Å", "log10_prefactor": 13.8}, {"step": "cyclo[CCCH2CHCHCHCHCH]* → cyclo[CCCH2CHCHCCHCH]* + H*", "times": "2", "rev-vdW-DF2": [0.26, 1.39, 0.4, 2.7, 4.3], "r²SCAN+rVV10": [0.18, 1.37, 0.6, 2.8, 4.4], "optB88-vdW": [0.34, 1.51, -0.9, 1.6, 3.4], "RPBE": [0.29, 1.46, -0.4, 2.0, 3.8], "bonds_at_the_saddle": "C–H 1.70 Å", "log10_prefactor": 14.9}, {"step": "cyclo[CCCH2CHCHCCHCH]* → cyclo[CCCH2CHCCCHCH]* + H*", "times": "2", "rev-vdW-DF2": [-0.27, 1.09, 3.1, 5.0, 6.3], "r²SCAN+rVV10": [-0.42, 1.11, 2.8, 4.7, 6.1], "optB88-vdW": [-0.2, 1.12, 2.8, 4.7, 6.1], "RPBE": [-0.13, 1.12, 2.8, 4.7, 6.0], "bonds_at_the_saddle": "C–H 1.59 Å", "log10_prefactor": 14.5}, {"step": "cyclo[CCCH2CHCCCHCH]* → cyclo[CCCHCHCCCHCH]* + H*", "times": "2", "rev-vdW-DF2": [-0.07, 1.14, 2.5, 4.4, 5.7], "r²SCAN+rVV10": [-0.15, 1.09, 3.1, 4.9, 6.1], "optB88-vdW": [0.02, 1.25, 1.3, 3.4, 4.9], "RPBE": [-0.04, 1.18, 2.0, 4.0, 5.4], "bonds_at_the_saddle": "C–H 1.50 Å", "log10_prefactor": 14.4}, {"step": "cyclo[C(CHCH3)CHCHCHCH]* → cyclo[C(CHCH2)CHCHCHCH]* + H*", "times": "2", "rev-vdW-DF2": [-0.41, 0.58, 7.1, 7.9, 8.6], "r²SCAN+rVV10": [-0.53, 0.47, 8.2, 8.9, 9.4], "optB88-vdW": [-0.31, 0.71, 5.7, 6.8, 7.6], "RPBE": [-0.15, 0.81, 4.6, 5.9, 6.8], "bonds_at_the_saddle": "C–H 1.47 Å", "log10_prefactor": 13.0}, {"step": "cyclo[C(CHCH2)CHCHCHCH]* → cyclo[C(CCH2)CHCHCHCH]* + H*", "times": "2", "rev-vdW-DF2": [0.42, 1.03, 3.7, 5.4, 6.5], "r²SCAN+rVV10": [0.39, 1.03, 3.7, 5.4, 6.6], "optB88-vdW": [0.51, 1.15, 2.4, 4.3, 5.7], "RPBE": [0.5, 1.13, 2.6, 4.5, 5.8], "bonds_at_the_saddle": "C–H 1.63 Å", "log10_prefactor": 14.4}, {"step": "cyclo[CCCHCHCCCHCH]* → CHCHCCCHCHCC*", "times": "2", "rev-vdW-DF2": [0.17, 1.91, -6.1, -2.6, -0.1], "r²SCAN+rVV10": [0.12, 2.1, -8.2, -4.3, -1.6], "optB88-vdW": [0.05, 1.81, -5.1, -1.8, 0.6], "RPBE": [-0.01, 1.79, -4.9, -1.6, 0.7], "bonds_at_the_saddle": "C–C 1.98 Å", "log10_prefactor": 14.2}, {"step": "cyclo[C(CCH2)CHCHCHCH]* → cyclo[C(CCH)CHCHCHCH]* + H*", "times": "2", "rev-vdW-DF2": [-0.01, 0.7, 6.8, 7.9, 8.7], "r²SCAN+rVV10": [-0.05, 0.69, 6.9, 7.9, 8.7], "optB88-vdW": [-0.07, 0.73, 6.5, 7.6, 8.4], "RPBE": [-0.13, 0.79, 5.9, 7.1, 8.0], "bonds_at_the_saddle": "C–H 1.54 Å", "log10_prefactor": 14.1}, {"step": "cyclo[C(CCH)CHCHCHCH]* → cyclo[C(CCH)CCHCHCH]* + H*", "times": "2", "rev-vdW-DF2": [-0.1, 0.55, 8.5, 9.3, 9.9], "r²SCAN+rVV10": [-0.16, 0.51, 8.9, 9.7, 10.2], "optB88-vdW": [-0.07, 0.62, 7.8, 8.7, 9.4], "RPBE": [-0.16, 0.5, 9.1, 9.8, 10.3], "bonds_at_the_saddle": "C–H 1.53 Å", "log10_prefactor": 14.1}, {"step": "CHCHCCCHCHCC* → CCCHCHCC* + C2H2*", "times": "2", "rev-vdW-DF2": [0.04, 1.46, -1.7, 0.9, 2.8], "r²SCAN+rVV10": [-0.19, 1.46, -1.8, 0.9, 2.7], "optB88-vdW": [0.12, 1.53, -2.5, 0.3, 2.2], "RPBE": [0.05, 1.46, -1.7, 0.9, 2.7], "bonds_at_the_saddle": "C–C 2.12 Å", "log10_prefactor": 13.7}, {"step": "cyclo[C(CCH)CCHCHCH]* → cyclo[C(CC)CCHCHCH]* + H*", "times": "2", "rev-vdW-DF2": [0.35, 1.35, 0.2, 2.5, 4.2], "r²SCAN+rVV10": [0.3, 1.37, 0.1, 2.4, 4.1], "optB88-vdW": [0.39, 1.43, -0.6, 1.9, 3.6], "RPBE": [0.51, 1.53, -1.6, 1.0, 2.9], "bonds_at_the_saddle": "C–H 1.43 Å", "log10_prefactor": 14.4}, {"step": "cyclo[C(CC)CCHCHCH]* → cyclo[CCCHCHCH]* + C2*", "times": "2", "rev-vdW-DF2": [0.31, 1.66, -4.0, -1.0, 1.1], "r²SCAN+rVV10": [0.23, 1.75, -5.0, -1.8, 0.5], "optB88-vdW": [0.22, 1.62, -3.6, -0.7, 1.4], "RPBE": [0.25, 1.66, -4.0, -1.0, 1.1], "bonds_at_the_saddle": "C–C 1.95 Å", "log10_prefactor": 13.6}, {"step": "cyclo[CCCHCHCH]* → CCHCHCHC*", "times": "2", "rev-vdW-DF2": [-0.34, 0.81, 4.7, 6.2, 7.2], "r²SCAN+rVV10": [-0.4, 0.86, 4.3, 5.8, 6.9], "optB88-vdW": [-0.27, 0.81, 4.8, 6.2, 7.2], "RPBE": [-0.35, 0.87, 4.1, 5.7, 6.8], "bonds_at_the_saddle": "C–C 2.25 Å", "log10_prefactor": 13.3}, {"step": "CCHCHCHC* → CCHCHCC* + H*", "times": "2", "rev-vdW-DF2": [0.66, 1.93, -6.2, -2.8, -0.4], "r²SCAN+rVV10": [0.67, 1.96, -6.4, -3.0, -0.6], "optB88-vdW": [0.66, 1.97, -6.6, -3.2, -0.7], "RPBE": [0.85, 2.13, -8.3, -4.5, -1.9], "bonds_at_the_saddle": "C–H 1.36 Å", "log10_prefactor": 14.2}, {"step": "C2H2* → CHC* + H*", "times": "2", "rev-vdW-DF2": [0.52, 1.67, -2.4, 0.5, 2.6], "r²SCAN+rVV10": [0.47, 1.72, -2.9, 0.1, 2.2], "optB88-vdW": [0.55, 1.74, -3.1, -0.1, 2.0], "RPBE": [0.57, 1.69, -2.6, 0.3, 2.4], "bonds_at_the_saddle": "C–H 1.43 Å", "log10_prefactor": 15.2}, {"step": "CHC* → C2* + H*", "times": "2", "rev-vdW-DF2": [0.0, 1.06, 3.1, 4.9, 6.2], "r²SCAN+rVV10": [-0.06, 1.07, 3.0, 4.8, 6.1], "optB88-vdW": [0.0, 1.09, 2.7, 4.6, 5.9], "RPBE": [0.08, 1.14, 2.3, 4.2, 5.6], "bonds_at_the_saddle": "C–H 1.48 Å", "log10_prefactor": 14.2}, {"step": "2 H* → H2*, with no saddle by assumption", "times": "17", "note": "Many starts of H2* fell apart as they relaxed on the learned potential PET-MAD, so the simulation lets it split and rejoin with no saddle, beside any path that has one. DFT didn't test that.", "reaction_energy_eV": {"rev-vdW-DF2": 1.2, "r²SCAN+rVV10": 1.43, "optB88-vdW": 1.09, "RPBE": 1.04}}, {"step": "H2* → H2(g)", "times": "17", "rev-vdW-DF2": [0.04, 0.04, 11.7, 11.6, 11.5], "r²SCAN+rVV10": [0.04, 0.04, 11.7, 11.6, 11.5], "optB88-vdW": [0.06, 0.06, 11.5, 11.5, 11.4], "RPBE": [-0.01, 0.0, 12.2, 12.0, 11.9], "log10_prefactor": 11.9}, {"step": "Ir* → Ir(s)", "times": "2", "reaction_energy_eV": {"rev-vdW-DF2": -1.71, "r²SCAN+rVV10": -1.82, "optB88-vdW": -1.55, "RPBE": -1.53}}, {"step": "2/9 Ir(s) + Al* → 1/9 Ir2Al9(s)", "times": "9", "reaction_energy_eV": {"rev-vdW-DF2": 0.24, "r²SCAN+rVV10": 0.26, "optB88-vdW": 0.23, "RPBE": 0.05}}]}, {"dose": "Al(N(CH3)2)3", "sum": "9 Al(N(CH3)2)3(g) + 4 C2* → 9 Al* + 4/3 CCCHCCC* + 27 CH3NCH2(g) + 77/6 H2(g)", "steps": [{"step": "Al(N(CH3)2)3(g) → Al(N(CH3)2)3*", "times": "9", "rev-vdW-DF2": [-2.97, 0.0, 1.7, 3.3, 4.4], "r²SCAN+rVV10": [-3.18, 0.0, 0.6, 2.4, 3.6], "optB88-vdW": [-3.14, 0.0, 1.0, 2.7, 3.9], "RPBE": [-1.1, 0.0, 4.8, 4.8, 4.7]}, {"step": "Al(N(CH3)2)3* → Al(N(CH3)2)2* + N(CH3)2*", "times": "9", "rev-vdW-DF2": [-0.18, 0.78, 3.8, 5.2, 6.2], "r²SCAN+rVV10": [-0.28, 0.6, 5.7, 6.9, 7.6], "optB88-vdW": [-0.03, 0.97, 1.8, 3.6, 4.9], "RPBE": [-0.06, 0.95, 1.9, 3.7, 5.0], "bonds_at_the_saddle": "Al–N 2.47 Å", "log10_prefactor": 12.1}, {"step": "Al(N(CH3)2)2* → Al(N(CH3)2)* + N(CH3)2*", "times": "9", "rev-vdW-DF2": [0.54, 0.99, 3.8, 5.6, 6.9], "r²SCAN+rVV10": [0.43, 0.93, 4.5, 6.2, 7.3], "optB88-vdW": [0.66, 1.06, 3.1, 5.0, 6.4], "RPBE": [0.31, 0.82, 5.7, 7.1, 8.2], "bonds_at_the_saddle": "Al–N 2.62 Å", "log10_prefactor": 14.3}, {"step": "Al(N(CH3)2)* → Al* + N(CH3)2*", "times": "9", "rev-vdW-DF2": [0.85, 1.3, -2.2, 0.2, 1.8], "r²SCAN+rVV10": [0.92, 1.42, -3.4, -0.8, 1.0], "optB88-vdW": [0.9, 1.33, -2.5, -0.1, 1.6], "RPBE": [1.48, 1.9, -8.5, -5.0, -2.6], "bonds_at_the_saddle": "Al–N 2.62 Å", "log10_prefactor": 11.7}, {"step": "N(CH3)2* → CH3NCH2* + H*", "times": "27", "rev-vdW-DF2": [-0.54, 0.39, 9.7, 10.3, 10.7], "r²SCAN+rVV10": [-0.62, 0.3, 10.6, 11.0, 11.3], "optB88-vdW": [-0.45, 0.51, 8.4, 9.2, 9.8], "RPBE": [-0.44, 0.48, 8.8, 9.5, 10.0], "bonds_at_the_saddle": "C–H 1.42 Å", "log10_prefactor": 13.7}, {"step": "CH3NCH2* → CH3NCH2(g)", "times": "27", "rev-vdW-DF2": [1.66, 1.66, 1.4, 4.3, 6.3], "r²SCAN+rVV10": [1.86, 1.86, -0.7, 2.5, 4.8], "optB88-vdW": [1.61, 1.61, 1.9, 4.7, 6.7], "RPBE": [0.65, 0.65, 12.2, 13.1, 13.1], "log10_prefactor": 18.9}, {"step": "C2* + H* → CHC*", "times": "4/3", "rev-vdW-DF2": [0.0, 1.05, 1.8, 3.7, 5.0], "r²SCAN+rVV10": [0.06, 1.13, 1.0, 3.0, 4.5], "optB88-vdW": [0.0, 1.1, 1.3, 3.3, 4.7], "RPBE": [-0.08, 1.05, 1.8, 3.7, 5.1], "bonds_at_the_saddle": "C–H 1.48 Å", "log10_prefactor": 13.0}, {"step": "CHC* + C2* → CCHCC*", "times": "4/3", "rev-vdW-DF2": [0.16, 1.29, -0.5, 1.8, 3.5], "r²SCAN+rVV10": [0.38, 1.48, -2.5, 0.2, 2.1], "optB88-vdW": [0.18, 1.31, -0.7, 1.7, 3.4], "RPBE": [0.03, 1.27, -0.3, 2.1, 3.7], "bonds_at_the_saddle": "C–C 2.02 Å", "log10_prefactor": 13.2}, {"step": "CCHCC* + C2* → CCCHCCC*", "times": "4/3", "rev-vdW-DF2": [-0.08, 1.36, -1.4, 1.2, 2.9], "r²SCAN+rVV10": [0.07, 1.49, -2.8, 0.0, 1.9], "optB88-vdW": [-0.15, 1.33, -1.1, 1.4, 3.1], "RPBE": [-0.25, 1.35, -1.2, 1.2, 3.0], "bonds_at_the_saddle": "C–C 2.06 Å", "log10_prefactor": 13.1}, {"step": "2 H* → H2*, with no saddle by assumption", "times": "77/6", "values": "as above"}, {"step": "H2* → H2(g)", "times": "77/6", "values": "as above"}]}, {"dose": "H2", "sum": "2 CCCHCHCC* + 4/3 CCCHCCC* + 2 CCHCHCC* + 76/3 H2(g) → 15 C2H4(g)", "steps": [{"step": "CCCHCHCC* → CCCHCCC* + H*", "times": "2", "rev-vdW-DF2": [0.93, 2.06, -6.4, -2.8, -0.3], "r²SCAN+rVV10": [1.01, 2.16, -7.5, -3.7, -1.0], "optB88-vdW": [0.92, 2.07, -6.5, -2.9, -0.3], "RPBE": [0.93, 2.2, -7.9, -4.1, -1.3], "bonds_at_the_saddle": "C–H 1.51 Å", "log10_prefactor": 15.3}, {"step": "CCCHCCC* → CCHCC* + C2*", "times": "10/3", "rev-vdW-DF2": [0.08, 1.44, -2.1, 0.5, 2.3], "r²SCAN+rVV10": [-0.07, 1.42, -1.9, 0.7, 2.5], "optB88-vdW": [0.15, 1.49, -2.6, 0.1, 2.0], "RPBE": [0.25, 1.6, -3.8, -0.9, 1.1], "bonds_at_the_saddle": "C–C 2.06 Å", "log10_prefactor": 13.2}, {"step": "CCHCHCC* → CHCHCC* + C*", "times": "2", "rev-vdW-DF2": [0.93, 1.87, -6.1, -2.7, -0.3], "r²SCAN+rVV10": [0.74, 1.82, -5.7, -2.4, 0.0], "optB88-vdW": [0.98, 1.85, -5.9, -2.6, -0.2], "RPBE": [1.12, 1.8, -5.4, -2.2, 0.1], "bonds_at_the_saddle": "C–C 2.19 Å", "log10_prefactor": 13.7}, {"step": "CHCHCC* → C2H2* + C2*", "times": "2", "rev-vdW-DF2": [-0.18, 1.35, -1.0, 1.4, 3.1], "r²SCAN+rVV10": [-0.38, 1.4, -1.5, 1.0, 2.7], "optB88-vdW": [-0.17, 1.39, -1.4, 1.0, 2.8], "RPBE": [-0.06, 1.42, -1.8, 0.8, 2.6], "bonds_at_the_saddle": "C–C 1.97 Å", "log10_prefactor": 13.3}, {"step": "CCHCC* → CHC* + C2*", "times": "10/3", "rev-vdW-DF2": [-0.16, 1.13, 0.9, 3.0, 4.4], "r²SCAN+rVV10": [-0.38, 1.1, 1.3, 3.3, 4.6], "optB88-vdW": [-0.18, 1.13, 1.0, 3.0, 4.5], "RPBE": [-0.03, 1.24, -0.2, 2.0, 3.6], "bonds_at_the_saddle": "C–C 2.02 Å", "log10_prefactor": 12.9}, {"step": "H2(g) → H2*", "times": "76/3", "rev-vdW-DF2": [-0.04, 0.0, 5.8, 5.7, 5.7], "r²SCAN+rVV10": [-0.04, 0.0, 5.8, 5.7, 5.7], "optB88-vdW": [-0.06, 0.0, 5.8, 5.7, 5.7], "RPBE": [0.01, 0.01, 5.8, 5.7, 5.7]}, {"step": "H2* → 2 H*, with no saddle by assumption", "times": "76/3", "note": "Many starts of H2* fell apart as they relaxed on the learned potential PET-MAD, so the simulation lets it split and rejoin with no saddle, beside any path that has one. DFT didn't test that.", "reaction_energy_eV": {"rev-vdW-DF2": -1.2, "r²SCAN+rVV10": -1.43, "optB88-vdW": -1.09, "RPBE": -1.04}}, {"step": "C2H2* + H* → CH2CH*", "times": "2", "rev-vdW-DF2": [0.55, 1.07, 1.1, 3.1, 4.5], "r²SCAN+rVV10": [0.69, 1.19, -0.2, 2.1, 3.6], "optB88-vdW": [0.53, 1.08, 1.0, 3.0, 4.4], "RPBE": [0.45, 1.02, 1.6, 3.5, 4.9], "bonds_at_the_saddle": "C–H 1.42 Å", "log10_prefactor": 12.6}, {"step": "2 C* → C2*", "note": "Its top isn't a converged saddle, but is held where a learned potential's was.", "rev-vdW-DF2": [-1.36, 0.92, 3.3, 5.0, 6.2], "r²SCAN+rVV10": [-1.42, 1.14, 1.0, 3.1, 4.6], "optB88-vdW": [-1.36, 0.95, 3.1, 4.8, 6.1], "RPBE": [-1.6, 0.92, 3.4, 5.0, 6.2], "log10_prefactor": 13.2}, {"step": "C2* + H* → CHC*", "times": "29/3", "values": "as above"}, {"step": "CHC* + H* → CH2C*", "times": "13", "rev-vdW-DF2": [0.04, 1.1, 1.3, 3.3, 4.8], "r²SCAN+rVV10": [0.23, 1.21, 0.1, 2.4, 3.9], "optB88-vdW": [-0.04, 1.11, 1.2, 3.2, 4.7], "RPBE": [-0.1, 1.03, 2.0, 3.9, 5.3], "bonds_at_the_saddle": "C–H 1.39 Å", "log10_prefactor": 13.0}, {"step": "CH2C* + H* → CH2CH*", "times": "13", "rev-vdW-DF2": [0.0, 0.53, 6.5, 7.5, 8.2], "r²SCAN+rVV10": [-0.02, 0.53, 6.4, 7.4, 8.1], "optB88-vdW": [0.02, 0.54, 6.4, 7.4, 8.1], "RPBE": [-0.02, 0.65, 5.2, 6.4, 7.2], "bonds_at_the_saddle": "C–H 1.51 Å", "log10_prefactor": 12.1}, {"step": "CH2CH* + H* → C2H4*", "times": "15", "rev-vdW-DF2": [-0.05, 0.63, 5.7, 6.9, 7.7], "r²SCAN+rVV10": [0.02, 0.66, 5.5, 6.7, 7.6], "optB88-vdW": [-0.14, 0.66, 5.4, 6.7, 7.5], "RPBE": [-0.14, 0.64, 5.7, 6.9, 7.7], "bonds_at_the_saddle": "C–H 1.52 Å", "log10_prefactor": 12.5}, {"step": "C2H4* → C2H4(g)", "times": "15", "rev-vdW-DF2": [1.34, 1.34, 3.1, 5.4, 7.0], "r²SCAN+rVV10": [1.57, 1.57, 0.6, 3.3, 5.2], "optB88-vdW": [1.24, 1.24, 4.1, 6.3, 7.7], "RPBE": [0.69, 0.69, 10.0, 11.1, 11.9], "log10_prefactor": 17.2}]}]}, "competing_reactions": {"fastest_steps_of_each_reactant_and_ligand": {"Ir(EtCp)(cod)*": [{"step": "Ir(EtCp)(cod)* → Ir(EtCp)(cod)(g)", "rev-vdW-DF2": [0.97, 0.97, 7.9, 9.6, 10.8], "r²SCAN+rVV10": [1.15, 1.15, 6.0, 8.0, 9.4], "optB88-vdW": [1.14, 1.14, 6.1, 8.2, 9.6], "RPBE": [-0.47, 0.0, 13.0, 13.1, 13.1], "log10_prefactor": 18.2}, {"step": "Ir(EtCp)(cod)* → Ir(cyclo[CH2CH2CHCHCH2CHCHCH])(EtCp)* + H*", "values": "as above"}, {"step": "Ir(EtCp)(cod)* → Ir(cyclo[C(CHCH3)CHCHCHCH])(cod)* + H*", "rev-vdW-DF2": [-1.44, 0.72, 5.7, 6.9, 7.8], "r²SCAN+rVV10": [-1.74, 0.6, 7.0, 8.0, 8.7], "optB88-vdW": [-1.17, 0.92, 3.5, 5.1, 6.2], "RPBE": [-0.08, 0.92, 3.6, 5.2, 6.3], "bonds_at_the_saddle": "C–H 1.51 Å", "log10_prefactor": 13.2}], "Al(N(CH3)2)3*": [{"step": "Al(N(CH3)2)3* → Al(N(CH3)2)2* + N(CH3)2*", "values": "as above"}, {"step": "Al(N(CH3)2)3* → Al(N(CH3)2)3(g)", "rev-vdW-DF2": [2.97, 2.97, -11.6, -6.3, -2.5], "r²SCAN+rVV10": [3.18, 3.18, -13.9, -8.1, -4.1], "optB88-vdW": [3.14, 3.14, -13.5, -7.8, -3.8], "RPBE": [1.1, 1.1, 8.3, 10.2, 11.5], "log10_prefactor": 19.8}], "H2*": [{"step": "H2* → 2 H*, with no saddle by assumption", "values": "as above"}, {"step": "H2* → H2(g)", "values": "as above"}, {"step": "H2* → 2 H*", "rev-vdW-DF2": [-1.2, 0.11, 10.2, 10.4, 10.5], "r²SCAN+rVV10": [-1.43, 0.03, 11.0, 11.0, 11.1], "optB88-vdW": [-1.09, 0.13, 10.0, 10.2, 10.3], "RPBE": [-1.04, 0.21, 9.1, 9.5, 9.8], "bonds_at_the_saddle": "H–H 0.77 Å", "log10_prefactor": 11.3}], "(EtCp)*": [{"step": "(EtCp)* → cyclo[C(CHCH3)CHCHCHCH]* + H*", "rev-vdW-DF2": [-0.41, 0.23, 11.5, 11.7, 11.9], "r²SCAN+rVV10": [-0.58, 0.16, 12.3, 12.4, 12.4], "optB88-vdW": [-0.3, 0.32, 10.6, 11.0, 11.2], "RPBE": [-0.27, 0.4, 9.8, 10.3, 10.6], "bonds_at_the_saddle": "C–H 1.45 Å", "log10_prefactor": 13.8}], "cod*": [{"step": "cod* → cyclo[CH2CH2CHCHCH2CHCHCH]* + H*", "rev-vdW-DF2": [-0.01, 0.8, 6.2, 7.4, 8.2], "r²SCAN+rVV10": [-0.1, 0.83, 6.0, 7.2, 8.1], "optB88-vdW": [0.05, 0.88, 5.4, 6.7, 7.7], "RPBE": [0.18, 0.93, 4.9, 6.3, 7.3], "bonds_at_the_saddle": "C–H 1.64 Å", "log10_prefactor": 14.4}, {"step": "cod* → cod(g)", "rev-vdW-DF2": [1.85, 1.85, -0.2, 3.1, 5.5], "r²SCAN+rVV10": [2.23, 2.23, -4.2, -0.2, 2.6], "optB88-vdW": [1.66, 1.66, 1.8, 4.8, 6.9], "RPBE": [0.12, 0.12, 13.0, 13.1, 13.1], "log10_prefactor": 19.4}], "N(CH3)2*": [{"step": "N(CH3)2* → CH3NCH2* + H*", "values": "as above"}]}, "the_precursor_alone": {"about": "One dose and purge of the precursor on the clean face at 400 °C, in rev-vdW-DF2's simulation.", "gases_given_off_less_taken_up_per_nm2": {"H2(g)": 7.4, "Ir(EtCp)(cod)(g)": -0.91}, "left_on_each_nm2": {"C2*": 1.3, "CCCHCHCC*": 0.59, "CCHCHCC*": 0.4, "CCHCHCCC*": 0.3, "cyclo[C(CC)CCHCHCH]*": 0.26, "CCHCHCHC*": 0.24}, "one_of_its_routes": "Ir(EtCp)(cod)(g) → Ir(s) + cyclo[C(CC)CCHCHCH]* + CCCHCHCC* + 8 H2(g) + C2*", "steps": [{"step": "Ir(EtCp)(cod)(g) → Ir(EtCp)(cod)*", "values": "as above"}, {"step": "Ir(EtCp)(cod)* → Ir(cyclo[CH2CH2CHCHCH2CHCHCH])(EtCp)* + H*", "values": "as above"}, {"step": "Ir(cyclo[CH2CH2CHCHCH2CHCHCH])(EtCp)* → Ir(EtCp)* + cyclo[CH2CH2CHCHCH2CHCHCH]*", "values": "as above"}, {"step": "cyclo[CH2CH2CHCHCH2CHCHCH]* → cyclo[CCH2CH2CHCHCHCH2CH]* + H*", "values": "as above"}, {"step": "cyclo[CCH2CH2CHCHCHCH2CH]* → cyclo[CCCH2CH2CHCHCHCH2]* + H*", "values": "as above"}, {"step": "cyclo[CCCH2CH2CHCHCHCH2]* → cyclo[CCCH2CHCHCHCHCH2]* + H*", "values": "as above"}, {"step": "Ir(EtCp)* → Ir(cyclo[C(CHCH3)CHCHCHCH])* + H*", "values": "as above"}, {"step": "cyclo[CCCH2CHCHCHCHCH2]* → cyclo[CCCH2CHCHCHCHCH]* + H*", "values": "as above"}, {"step": "Ir(cyclo[C(CHCH3)CHCHCHCH])* → Ir* + cyclo[C(CHCH3)CHCHCHCH]*", "values": "as above"}, {"step": "cyclo[CCCH2CHCHCHCHCH]* → cyclo[CCCH2CHCHCCHCH]* + H*", "values": "as above"}, {"step": "cyclo[CCCH2CHCHCCHCH]* → cyclo[CCCH2CHCCCHCH]* + H*", "values": "as above"}, {"step": "cyclo[CCCH2CHCCCHCH]* → cyclo[CCCHCHCCCHCH]* + H*", "values": "as above"}, {"step": "cyclo[C(CHCH3)CHCHCHCH]* → cyclo[C(CHCH2)CHCHCHCH]* + H*", "values": "as above"}, {"step": "cyclo[C(CHCH2)CHCHCHCH]* → cyclo[C(CCH2)CHCHCHCH]* + H*", "values": "as above"}, {"step": "cyclo[CCCHCHCCCHCH]* → CHCHCCCHCHCC*", "values": "as above"}, {"step": "cyclo[C(CCH2)CHCHCHCH]* → cyclo[C(CCH)CHCHCHCH]* + H*", "values": "as above"}, {"step": "cyclo[C(CCH)CHCHCHCH]* → cyclo[C(CCH)CCHCHCH]* + H*", "values": "as above"}, {"step": "CHCHCCCHCHCC* → CCCHCHCC* + C2H2*", "values": "as above"}, {"step": "cyclo[C(CCH)CCHCHCH]* → cyclo[C(CC)CCHCHCH]* + H*", "values": "as above"}, {"step": "C2H2* → CHC* + H*", "values": "as above"}, {"step": "CHC* → C2* + H*", "values": "as above"}, {"step": "2 H* → H2*, with no saddle by assumption", "times": "8", "values": "as above"}, {"step": "H2* → H2(g)", "times": "8", "values": "as above"}, {"step": "Ir* → Ir(s)", "values": "as above"}]}, "by_thermodynamics": {"about": "Each reactant's most favourable overall reaction by itself or with the film, whatever its rate, among the calculated solids and this network's gases, by rev-vdW-DF2's free energy at 300 °C.", "Ir(EtCp)(cod)": {"reaction": "Ir(EtCp)(cod)(g) → Ir(s) + 39/4 C(s) + 21/4 CH4(g)", "electronic energy, and free energy at 200, 300 and 400 °C with each gas at 1 bar, in eV": {"rev-vdW-DF2": [-5.79, -8.85, -9.42, -9.96], "r²SCAN+rVV10": [-5.97, -9.03, -9.59, -10.14], "optB88-vdW": [-5.98, -9.04, -9.61, -10.15], "RPBE": [-5.19, -8.25, -8.82, -9.37]}, "agreement": "The functionals agree on the sign at 300 °C, where they differ by up to 0.79 eV, or 8% of its mean size."}, "Al(N(CH3)2)3": {"reaction": "4 IrAl(s) + [Al(N(CH3)2)3]2(g) → 6 AlN(s) + 4 Ir(s) + 3 C(s) + 9 CH4(g)", "electronic energy, and free energy at 200, 300 and 400 °C with each gas at 1 bar, in eV": {"rev-vdW-DF2": [-11.27, -16.69, -17.65, -18.59], "r²SCAN+rVV10": [-11.86, -17.29, -18.24, -19.18], "optB88-vdW": [-12.02, -17.44, -18.4, -19.34], "RPBE": [-10.54, -15.96, -16.92, -17.86]}, "agreement": "The functionals agree on the sign at 300 °C, where they differ by up to 1.48 eV, or 8% of its mean size."}, "H2": "none"}, "decomposition_in_the_gas": {"method": "Single points in Gaussian bases in our DFT code, on PBE0-D3(BJ) structures, for the single steps that a search with the learned potential OrbMol-v2 found likeliest. Saddles have transition-state theory's rates, and bonds that break without one a ceiling, from rejoining at every collision. The rates are for 10 Pa of the vapour in 100 Pa of N2, and are forward ones alone, so less is lost where the products rejoin. Surfaces, chains and routes of several steps aren't counted, and can be far faster. Against 5 measured rates of silanes' and aluminium alkyls' eliminations at high pressure, the rates were off by a mean factor of 18.1 in ωB97M-V, 19.8 in PBE0-D3(BJ) and 86.0 in r²SCAN-D4. As free-energy barriers, in ωB97M-V, 8 differences between them of over 0.2 eV (0.68 on average) were 29% off, and 100% had the right sign. So ωB97M-V missed our pass mark (tenfold, with differences under 50% off and 85% right in sign). No transition metal's rate was checked, nor the slowing at low pressure. These rates aren't in the simulation.", "Ir(EtCp)(cod)": {"fastest_at_400_°C": "Ir(EtCp)(cod) → Ir(cyclo[C(CH2)CHCHCHCH])(cod) + CH3", "doubts": ["A cyclic diene can pass its hydrogens to the metal and on to another ligand, or lose them as H2, in several steps, which the total lacks."], "log10 of a ceiling on the calculated channels' forward rate per second at 200, 300 and 400 °C": {"ωB97M-V": [-18.6, -12.0, -7.3], "PBE0-D3(BJ)": [-16.9, -10.6, -6.1], "r²SCAN-D4": [-13.4, -7.7, -3.7], "ωB97M(2)": [-18.9, -12.2, -7.5]}}, "Al(N(CH3)2)3": {"fastest_at_400_°C": "Al(N(CH3)2)3 → AlH(N(CH3)2)2 + CH3NCH2", "doubts": ["These are the rates of the route through single Al(N(CH3)2)3 alone, and neither the vapour's rate nor a ceiling on it: at 300 °C it's mostly oligomers, which may decompose far faster by themselves.", "Some of these results are doubtful; see the notes after them."], "log10 of the calculated channels' forward rate per second at 200, 300 and 400 °C": {"ωB97M-V": [-10.5, -5.0, -1.2], "PBE0-D3(BJ)": [-9.6, -4.3, -0.5], "r²SCAN-D4": [-8.3, -3.2, 0.4], "ωB97M(2)": [-10.5, -5.0, -1.2], "CCSD(T)": [-10.8, -5.3, -1.4]}, "notes_on_the_results": {"doubts": ["The splitting of Al2(N(CH3)2)6 isn't counted as decomposition. In ωB97M-V, under 0.1% of the formula units in 10 Pa are single Al(N(CH3)2)3 at 100 °C, and 16.8% at 400 °C. The total lacks their reactions with each other, and the oligomers' own channels."]}}, "H2": {"fastest_at_400_°C": "H2 → 2 H", "log10 of a ceiling on the calculated channels' forward rate per second at 200, 300 and 400 °C": {"ωB97M-V": [-39.8, -31.6, -25.8], "PBE0-D3(BJ)": [-38.0, -30.1, -24.5], "r²SCAN-D4": [-39.4, -31.3, -25.6], "ωB97M(2)": [-39.8, -31.6, -25.8], "CCSD(T)": [-40.2, -31.9, -26.1]}}}}, "simulated_growth": {"about": "Simulated every 25 °C. Growth is the metal's atoms a nm² in the last cycle, and counts from 0.15. It's unlimited, as in chemical vapour deposition, if it's over 30 or if a dose of the precursor by itself still deposits over a quarter as much after 200 to 1,900 s of it, on the shared steps, which lack any traps or routes that this cycle's add. That deposit may then still be changing, by tenfold or more. What one reactant deposits otherwise is named at about that share, and etching is a net loss of the metal. Such rates assume an endless supply of gas. Self-limited growth needn't be saturated, since the cycle may clear the residues that stop a reactant by itself. A window is where growth is self-limited, the metal's share of the deposit is within 9 at.% of the film's, the precursor doesn't go on depositing with its residues, and no foreign solid is named. One is named only if it's favoured at the end of every dose (in unlimited growth, of the precursor's), among the elements and the incomplete set of compounds, nearly all binary, that were calculated. The face also has to hold over one atom a nm² of each of its foreign elements, even if only in whole ligands, so a solid may be favoured within a window too. Of several, the one that gains most for each of its atoms is named, though another may be more stable. Wherever growth passed those tests as self-limited, up to five cycles were also run with the precursor's dose 100 times as long, and likewise with that of any co-reactant with Al or Zn. The precursor's part of a deposit is its metal, and that co-reactant's is all the rest. Unless that part was then under 4.5 atoms a nm², or under 7.5 times the usual growth, whole runs followed with the dose 10 and 100 times as long, and one that swings gives its mean. A rise from one length to the next is steep if each usual dose's length adds over 0.15 atoms a nm², and over a quarter of the usual growth. Growth doesn't count as self-limited where that part passes 45 atoms a nm² (80 for the precursor on a metal, with a co-reactant of Si or B, or with one of Al or Zn where the precursor alone deposits under 0.15) with or after a steep rise, even if it then levels off. Where the hundredfold dose gave under 45, but over 13.5 and over 22.5 times the usual growth, a dose 1,000 times as long was run too, which counts only if its own rise is steep. All those runs start from the clean face, which a longer dose can poison sooner, so a rise can be missed. The amounts are given up to 400 °C, and not for the further runs. All four functionals put every checked deposition from a halide, a carbonyl or RuO4 too far uphill, by about half of its enthalpy's mean size, so a lack of growth, or etching, may be false even where they agree.", "doubt": "The precursor's carbon has no sink in the model's main runs, so any that stays shuts the face, and limits the growth by assumption. A lack of deposition by the precursor alone, or a window's upper end, is therefore no sign that it's stable. In the other limit, if its carbon can also become graphite with no barrier, which may be too easy, the precursor alone first goes on depositing at 400 °C in rev-vdW-DF2. Only bare C atoms and chains become graphite, so any other fragments can jam the face, and delay that by over 100 K.", "rev-vdW-DF2": {"outcomes": {"50 to 275 °C": "no growth of IrAl, with solid AlN favoured", "300 to 475 °C": "the cycles deposit an excess of the co-reactant's metal, with solid Al4C3 favoured", "500 °C": "growth, off the film's composition, with solid Al4C3 favoured; the deposit rises steeply with a longer dose of Al(N(CH3)2)3, to several layers", "525 to 575 °C": "growth, off the film's composition; the deposit rises steeply with a longer dose of Al(N(CH3)2)3, to several layers", "600 to 650 °C": "the cycles deposit an excess of the co-reactant's metal, off the film's composition"}, "°C": [100, 150, 200, 250, 300, 350, 400], "Ir in a cycle": [0, 0, 0.015, 0.017, 0, 0.013, 0], "Al in a cycle": [0.0088, 0.12, 0.092, 0.15, 1.3, 1.5, 1.9], "Ir from the precursor alone, with no sink for its carbon": [0, 0, 0, 0, 0, 0, 0], "Ir from the precursor alone, if its residues can form solids, and its carbon graphite, with no barrier": [0, 0, 0, 0, 0.0091, 0.014, 0.23], "still_changing_in_the_last_cycle": "100 to 225 and 325 °C", "C left in broken ligands by its first dose": [19, 18, 16, 14, 13, 13, 14], "at_275_°C_where_the_cycles_give_no_growth": {"left_on_each_nm2": {"Al*": 16, "AlH*": 4.2, "CCCHCHCC*": 1.7, "Al(N(CH3)2)*": 1.6}, "most_limiting_step": "None was confirmed. Making CH2CHCHCCCH2* → CH2CHCHCCCH2(g) ten times faster both ways raises the growth a few cycles later from 0.0082 to 0.013, the most of 63 tried that pile up no residue, but that gain fades. Over the last 20 of 200 more cycles the mean growth is 0.0062 with that haste, and 0.0042 without. No other step was followed so long."}}, "r²SCAN+rVV10": {"outcomes": {"50 to 75 °C": "no growth of IrAl", "100 to 325 °C": "no growth of IrAl, with solid AlN favoured", "350 to 500 °C": "the cycles deposit an excess of the co-reactant's metal, with solid Al4C3 favoured", "525 °C": "self-limited growth, off the film's composition, with solid Al4C3 favoured", "550 to 600 °C": "self-limited growth, off the film's composition", "625 °C": "growth, off the film's composition; the deposit rises steeply with a longer dose of Al(N(CH3)2)3, to several layers", "650 °C": "the cycles deposit an excess of the co-reactant's metal, off the film's composition"}, "°C": [100, 150, 200, 250, 300, 350, 400], "Ir in a cycle": [0, 0, 0.009, 0.016, 0, 0, 0.0074], "Al in a cycle": [0, 0, 0.058, 0.054, 0.26, 1.3, 1.6], "Ir from the precursor alone, with no sink for its carbon": [0, 0, 0, 0.0074, 0, 0, 0], "Ir from the precursor alone, if its residues can form solids, and its carbon graphite, with no barrier": [0, 0, 0, 0.008, 0, 0, 0], "still_changing_in_the_last_cycle": "175 to 200 and 250 to 300 °C", "C left in broken ligands by its first dose": [19, 19, 19, 19, 18, 16, 17], "at_325_°C_where_the_cycles_give_no_growth": {"left_on_each_nm2": {"Al*": 16, "AlH*": 3.1, "Al(N(CH3)2)*": 2.2, "CCCHCHCC*": 1.9}, "most_limiting_step": "None was confirmed. Making CH2CHCHCCCH2* → CH2CHCHCCCH2(g) ten times faster both ways raises the growth a few cycles later from 0.0026 to 0.0052, the most of 65 tried that pile up no residue, but that gain fades. Over the last 20 of 200 more cycles the mean growth is 0.0022 with that haste, and 0.002 without. No other step was followed so long."}}, "optB88-vdW": {"outcomes": {"50 °C": "no growth of IrAl", "75 to 250 °C": "no growth of IrAl, with solid AlN favoured", "275 to 325 °C": "no growth of IrAl, with solid Al4C3 favoured", "350 to 450 °C": "the cycles deposit an excess of the co-reactant's metal, with solid Al4C3 favoured", "475 °C": "growth, off the film's composition, with solid Al4C3 favoured; the deposit rises steeply with a longer dose of Al(N(CH3)2)3, to several layers", "500 °C": "growth, off the film's composition; the deposit rises steeply with a longer dose of Al(N(CH3)2)3, to several layers", "525 to 550 °C": "growth, off the film's composition; the co-reactant by itself, from the clean face, goes on depositing its own metal", "575 to 650 °C": "the cycles deposit an excess of the co-reactant's metal, off the film's composition; the co-reactant by itself, from the clean face, goes on depositing its own metal"}, "°C": [100, 150, 200, 250, 300, 350, 400], "Ir in a cycle": [0, 0, 0.02, 0.019, 0, 0.11, 0.035], "Al in a cycle": [0, 0, 0.091, 0.086, 0.43, 1.4, 2.0], "Ir from the precursor alone, with no sink for its carbon": [0, 0, 0, 0, 0, 0, 0], "Ir from the precursor alone, if its residues can form solids, and its carbon graphite, with no barrier": [0, 0, 0, 0, 0.0061, 0.029, 0.48], "still_changing_in_the_last_cycle": "125 and 200 to 225 °C", "C left in broken ligands by its first dose": [12, 16, 18, 17, 17, 16, 15], "at_325_°C_where_the_cycles_give_no_growth": {"left_on_each_nm2": {"Al*": 16, "AlH*": 6.3, "CCHCHCCC*": 1.7, "CCCHCHCC*": 1.1}, "most_limiting_step": "CCHCHCCC* → CCHCHC* + C2*, in the dose and purge of H2. Its barrier on the bare face is 1.81 eV. Made ten times faster both ways, it raises the growth a few cycles later from 0.028 to 0.056, the most of 67 tried that pile up no residue. Over the last 20 of 200 more cycles the mean growth is 0.038 with that haste, and 0.021 without."}}, "RPBE": {"outcomes": {"50 to 125 °C": "no growth of IrAl", "150 to 350 °C": "no growth of IrAl, with solid AlN favoured", "375 °C": "no growth of IrAl, with solid AlN favoured; a dose converts or removes nearly all of the main solid within reach, so the amounts may depend on that assumed depth", "400 °C": "no growth of IrAl, with solid AlN favoured", "425 °C": "no growth of IrAl; a dose converts or removes nearly all of the main solid within reach, so the amounts may depend on that assumed depth", "450 to 650 °C": "no growth of IrAl"}, "°C": [100, 150, 200, 250, 300, 350, 400], "Ir in a cycle": [0, 0, 0, 0, 0, 0, 0], "Al in a cycle": [0, 0, 0, 0, 0, 0.03, 0.014], "Ir from the precursor alone, with no sink for its carbon": [0, 0, 0, 0, 0, 0, 0], "Ir from the precursor alone, if its residues can form solids, and its carbon graphite, with no barrier": [0, 0, 0, 0, 0, 0, 0], "still_changing_in_the_last_cycle": "350 and 400 to 500 °C", "C left in broken ligands by its first dose": [0, 0, 0, 0, 0, 0, 0], "at_400_°C_where_the_cycles_give_no_growth": {"left_on_each_nm2": {"Al*": 5.6, "Al(N(CH3)2)*": 1.2}, "most_limiting_step": "None was found within a few cycles, but making AlH(N(CH3)2)* → AlH* + N(CH3)2* ten times faster both ways helps later. Over the last 20 of 200 more cycles the mean growth is 2.4e-08 with that haste, and 1.5e-08 without. No other step was followed so long."}}, "rev-vdW-DF2, if every adsorbate crowds every other": {"50 to 125 °C": "no growth of IrAl", "150 to 175 °C": "no growth of IrAl, with solid AlN favoured", "200 °C": "no growth of IrAl, with solid C favoured", "225 to 350 °C": "no growth of IrAl, with solid AlN favoured", "375 °C": "no growth of IrAl, with solid C favoured", "400 °C": "no growth of IrAl", "425 to 475 °C": "no growth of IrAl, with solid C favoured", "500 to 650 °C": "no growth of IrAl"}}, "one_simulated_cycle": {"about": "Cycle 85 of rev-vdW-DF2's simulation at 500 °C, on each nm². Only the largest amounts are given.", "doses": [{"dose": "Ir(EtCp)(cod)", "gases_given_off_less_taken_up": {"H2(g)": 3.5, "Ir(EtCp)(cod)(g)": -0.39}, "left_after_its_purge": {"Al*": 16, "AlH*": 5.5, "C2*": 2.3, "CCCHCCC*": 0.27, "CCHCHCC*": 0.15, "CCCHCHCC*": 0.12}, "change_in_solids": {"Al(s)": -1.7, "Ir2Al9(s)": 0.18}}, {"dose": "Al(N(CH3)2)3", "gases_given_off_less_taken_up": {"H2(g)": 38, "CH3NCH2(g)": 17, "HCN(g)": 12, "Al(N(CH3)2)3(g)": -11, "HN(CH3)2(g)": 0.17, "C2H2(g)": 0.14, "[Al(N(CH3)2)3]2(g)": -0.0095}, "left_after_its_purge": {"Al*": 16, "Al(N(CH3)2)*": 4.4, "CCCHCCC*": 1.7, "CCCHCHCC*": 0.81, "CCHCHCC*": 0.77, "CCHCHCCC*": 0.13}, "change_in_solids": {"Al(s)": 12}}, {"dose": "H2", "gases_given_off_less_taken_up": {"H2(g)": -16, "C2H4(g)": 8.4, "CH4(g)": 2.1, "CH3NCH2(g)": 1.8, "HCN(g)": 1.8, "HN(CH3)2(g)": 0.83, "C2H2(g)": 0.12}, "left_after_its_purge": {"Al*": 16, "AlH*": 5.5, "C2*": 1.4}, "change_in_solids": {"Al(s)": -0.97}}]}, "simulated_window_up_to_400_°C": {"rev-vdW-DF2": "none", "r²SCAN+rVV10": "none", "optB88-vdW": "none", "RPBE": "none", "agreement": "No functional has one.", "rev-vdW-DF2, if every adsorbate crowds every other": "none"}}